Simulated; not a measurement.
{"formula": "LaTaN3", "space_group": "C2/m", "property": "plasma frequency and Fermi velocity", "method": {"name": "r²SCAN", "program": "The DFT code and BoltzTraP2 26.3.1", "known_error": "In our tests on 28 metals, its plasma frequencies missed the measured ones by 13% in the median and were mostly too high, most of all in the magnets Fe and FeSn, at 1.7 and 2.6 times the measured."}, "notes": ["BoltzTraP2 interpolated the bands from 2762 irreducible k-points. The sums over the Fermi surface are at 300 K, without spin–orbit coupling. The plasma frequency is Drude's, unscreened. All electrons are taken to have one mean free path λ, which isn't calculated. Correlations that make electrons heavier are left out.", "These are the figures of the magnetic order that is given, and can change much with that order."], "caution": "The crystal's structure or ground state is in some doubt; see the notes after the results.", "values": {"plasma_frequency_eV": 2.84, "rms_fermi_velocity_1e5_m_per_s": 4.87, "resistivity_times_mean_free_path_1e-16_ohm_m2": 32.0, "lowest_plasma_frequency_eV": 0.89, "highest_plasma_frequency_eV": 3.81, "resistivity_times_mean_free_path_along_best_axis_1e-16_ohm_m2": 19.1, "resistivity_times_mean_free_path_along_worst_axis_1e-16_ohm_m2": 213}, "structure": {"cell": {"a": 19.616, "b": 4.357, "c": 3.777, "beta": 94.91}, "sites": [["La", "4i", 0.1024, 0, 0.4371], ["Ta", "4i", 0.2992, 0, 0.0216], ["N", "4i", 0.0205, 0, 0.8819], ["N", "4i", 0.1971, 0, 0.9775], ["N", "4i", 0.3387, 0, 0.5387]], "relaxed_in": "r²SCAN", "starting_structure": "a calculated one from the Alexandria database"}, "ground_state": {"method": "r²SCAN", "program": "dft", "energy_above_hull_meV_per_atom": 128, "magnetic_order": "antiferromagnetic", "kind_of_order_is_decided_in_this_method": false}, "notes_on_the_results": {"notes": ["The plasma frequency is 3.81 eV along c, 2.98 along b and 0.89 normal to the bc plane, with a root mean square of 2.84. On their own k-mesh, these sums have 0.21 states per eV and atom at the Fermi level.", "The resistivity times λ is 19.1 × 10⁻¹⁶ Ω m² along c, 27.2 along b and 213 normal to the bc plane, with a harmonic mean of 32.0.", "The remaining notes are on the crystal's structure and ground state.", "Another structure of this formula, one from the Materials Project in space group P2_1/c, lies 69 meV per atom below the crystal.", "The magnetic order is undecided, since the lowest states are too close to rank with confidence. Each spin is spread over several atoms or lies between them. The spin density's absolute value adds up to 0.34 μB per formula unit, and the moments within atomic spheres, without their signs, to 0.12. The state that counts as parallel spins has a net moment of 0.24 μB per formula unit. DFT often gives a metal weak moments that the real one lacks, so this one's may not be real."]}, "run_times": {"this_property": ["r²SCAN single point with band energies, 11 runs (20 atoms, 288 k-points, spin-polarised): from 75 s (bands at 362 k-points) to 4.3 min (bands at 449 k-points) on 16 vCPUs (Intel Xeon), summing to 31 min.", "BoltzTraP2, band interpolation and Boltzmann transport, 4 runs (20 atoms, 10 bands): from 5 s (362 irreducible k-points) to 47 s (2,762 irreducible k-points) on 16 vCPUs, summing to 65 s.", "Together these used 8.5 vCPU-hours."]}}